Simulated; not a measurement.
{"material": "Fm-3m Ag(100) on P6₃mc MoN(10-10)", "family": "joints between two conductors", "design": {"substrate": "MoN", "film": "Ag", "fit": 1}, "method": "One abrupt interface between two stoichiometric slabs in vacuum, at 0 K, with the film strained to the substrate. Indices are on the axes of each space group's standard setting. Each crystal was relaxed beforehand in r²SCAN+rVV10 in VASP. The learned potential PET-MAD ranked its faces and endings, and with D3 chose the arrangement, and but for magnetic metals and some other magnets set the film's thinning and inner displacements and each slab's far face, which DFT holds as they are. r²SCAN+rVV10 in our DFT code (PAW, 480 eV, dipole correction) relaxed up to 6 Å on each side of the interface, and the same atoms of each slab alone, for up to three pairs of endings. The values are those of the pair with the highest work of separation less the cost of its two cuts, which is the potential's less what the bare slabs gain in DFT.", "check_against_measurements": {"summary": "The works were compared with published values for 30 pairs. The 6 pairs of solid elements, whose values rest on estimated surface energies, were 0.27 J/m² off (root mean square), but the 24 of a metal on a carbide, nitride or boride, mostly measured as liquid drops and then raised by 28% (the median by which the solid metals' calculated surface energies exceed their liquids' measured surface tensions), were 1.3 J/m² too high on average, and their differences hardly beat predicting none (1.15 against 1.26 J/m²). The work functions of 41 faces, nearly all of elements, were 0.31 eV off, and 0.11 eV too low on average. Works between other compounds, and the distance, are unchecked. About a fifth of the library was added after this comparison: most of its magnets, ordered alloys and semimetals, every crystal of over 24 atoms, and those with Pr, Nd or a noble gas.", "properties": {"work of separation": {"bar": "missed, with an error in a change of 1.18 J/m², against a bar of 0.45 and 1.44 for predicting no change", "least_change_taken_as_resolved": "1.45 J/m²"}, "contact potential": {"bar": "missed, with an error in a change of 0.41 eV, against a bar of 0.30 and 0.82 for predicting no change", "least_change_taken_as_resolved": "0.45 eV"}}}, "warnings": ["Nothing tests how far the two crystals would react in time, or whether this interface could be grown. Other faces, endings or oxygen contents can give very different values."], "substrate": {"formula": "MoN", "space_group": "P6_3mc", "lattice_lengths_A": [5.733, 5.733, 5.637], "face": "(10-10)", "cells_in_the_ending": 1, "outer_planes_before_relaxing": "N₂, Mo₄ at 0.8 Å, N₂ at 1.7 Å, N₂ at 2.5 Å", "on_the_relaxed_bare_face": "each element's outermost atom lies at a depth of 0.0 Å for N and 0.8 Å for Mo", "bare_work_function_eV": 4.41}, "film": {"formula": "Ag", "space_group": "Fm-3m", "lattice_lengths_A": [4.083, 4.083, 4.083], "face": "(100)", "cells_in_the_ending": 1, "outer_planes_before_relaxing": "Ag, Ag at 2.0 Å", "note": "The lattice lengths are the unstrained crystal's, and the bare levels the strained film's.", "bare_work_function_eV": 4.3}, "fit": "4 cells of Ag(100) on 1 of MoN(10-10), with [01-1] along [0001], in 32.3 Å² and 72 atoms; the film is strained by −0.7% and −2.4% in the plane and +2.1% along its normal", "values": {"work_of_separation_J_per_m2": 2.05, "shortest_distance_across_A": 2.16, "contact_potential_eV": -0.11}, "standard_errors": {"work_of_separation_J_per_m2": 0.01}, "definitions": {"work_of_separation_J_per_m2": "The energy to part the interface into two relaxed slabs, with the film still strained.", "shortest_distance_across_A": "The shortest distance between an atom of the substrate and one of the film.", "contact_potential_eV": "The film's work function less the substrate's, on the bare faces that join.", "standard_errors": "Rough allowances for tied endings, a field in a slab, charge in r²SCAN's bands or a semimetal's gap on the k-mesh. They aren't statistical, and leave out the method's own error."}, "search": ["the learned potential PET-MAD, with D3's dispersion, relaxed 32 placings of 2 pairs of endings, and has a work of separation of 2.26 J/m² for this one", "MoN ends, before relaxing and in one cell of its face, in N₂, Mo₄ at 0.8 Å, N₂ at 1.7 Å, N₂ at 2.5 Å"], "other_endings": ["in the same DFT with MoN ending in another arrangement of the same planes, which ranks 0.02 J/m² behind: contact potential −0.11 eV and work of separation 2.03 J/m², with a bare work function of 4.40 eV for MoN and Ag–N nearest across (its joined cell's furthest atom, of N, moved 0.26 Å)", "another pair of endings ties with the first, in this ranking or in the potential's alone, so its values could have come first"], "bonding": "shortest distance across 2.16 Å (Ag–N, the film's atom first); contacts within 1.17 times their covalent radii and 0.7 Å of both atoms' shortest: Ag–N 6.2 per nm² at 2.16–2.17 Å, Ag–Mo 24.8 per nm² at 3.10–3.28 Å", "structure": {"cell_A": [[5.637, 0.0, 0.0], [0.0, 5.733, 0.0], [0.0, 0.0, 40.32]], "symbols": "N N Mo Mo Mo Mo N N N N Mo Mo Mo Mo N N N N Mo Mo Mo Mo N N N N Mo Mo Mo Mo N N N N Mo Mo Mo Mo N N N N Mo Mo Mo Mo N N Ag Ag Ag Ag Ag Ag Ag Ag Ag Ag Ag Ag Ag Ag Ag Ag Ag Ag Ag Ag Ag Ag Ag Ag", "substrate_atoms": 48, "positions_from_the_learned_potential_A": [[4.21, 1.42, 7.16], [4.21, 4.3, 7.16], [2.94, 5.73, 7.87], [2.89, 2.86, 7.95], [5.54, 2.87, 7.9], [5.58, 5.73, 7.95], [1.4, 1.43, 8.38], [1.41, 4.3, 8.38], [4.28, 2.86, 9.48], [4.15, 5.73, 9.47], [0.03, 4.37, 10.2], [0.03, 1.35, 10.2], [2.78, 1.51, 10.26], [2.79, 4.21, 10.26], [1.3, 2.86, 11.07], [1.45, 5.73, 11.07], [4.26, 4.3, 11.89], [4.26, 1.43, 11.89], [2.83, 2.87, 12.61], [2.79, 0.0, 12.75], [5.61, 0.0, 12.75], [0.01, 2.87, 12.88], [1.46, 4.3, 13.57], [1.46, 1.43, 13.57], [4.27, 5.73, 14.4], [4.1, 2.87, 14.4], [0.01, 1.55, 15.16], [0.01, 4.18, 15.16], [2.83, 4.42, 15.3], [2.83, 1.32, 15.3], [1.28, 5.73, 16.04], [1.49, 2.87, 16.07], [4.22, 1.46, 16.89], [4.32, 4.31, 16.89], [2.81, 5.69, 17.61], [2.87, 2.95, 17.8], [0.02, 2.8, 17.72], [5.61, 0.08, 17.82], [1.5, 1.44, 18.5], [1.38, 4.32, 18.49], [4.32, 2.91, 19.4], [4.12, 0.05, 19.36], [0.03, 4.5, 20.11], [0.03, 1.35, 20.09], [2.79, 1.64, 20.18], [2.79, 4.21, 20.13], [1.25, 2.92, 20.77], [1.54, 0.05, 20.78], [5.63, 4.44, 33.16], [4.22, 0.13, 31.1], [5.64, 4.44, 29.01], [4.23, 0.14, 26.94], [5.6, 4.44, 24.84], [4.24, 0.16, 22.55], [2.81, 4.44, 33.16], [1.4, 0.13, 31.1], [2.82, 4.44, 29.01], [1.41, 0.14, 26.92], [2.85, 4.44, 24.85], [1.41, 0.14, 22.93], [5.63, 1.57, 33.16], [4.22, 3.0, 31.1], [5.64, 1.57, 29.01], [4.23, 3.0, 26.94], [5.6, 1.57, 24.85], [4.21, 3.03, 22.58], [2.81, 1.57, 33.16], [1.4, 3.0, 31.1], [2.82, 1.57, 29.01], [1.41, 3.01, 26.93], [2.85, 1.57, 24.85], [1.41, 3.01, 22.93]], "relaxed_positions_A": [[4.21, 1.42, 7.16], [4.21, 4.3, 7.16], [2.94, 5.73, 7.87], [2.89, 2.86, 7.95], [5.54, 2.87, 7.9], [5.58, 5.73, 7.95], [1.4, 1.43, 8.38], [1.41, 4.3, 8.38], [4.28, 2.86, 9.48], [4.15, 5.73, 9.47], [0.03, 4.37, 10.2], [0.03, 1.35, 10.2], [2.78, 1.51, 10.26], [2.79, 4.21, 10.26], [1.3, 2.86, 11.07], [1.45, 5.73, 11.07], [4.26, 4.3, 11.89], [4.26, 1.43, 11.89], [2.83, 2.87, 12.61], [2.79, 0.0, 12.75], [5.61, 0.0, 12.75], [0.01, 2.87, 12.88], [1.46, 4.3, 13.57], [1.46, 1.43, 13.57], [4.27, 5.73, 14.4], [4.1, 2.87, 14.4], [0.01, 1.55, 15.16], [0.01, 4.18, 15.16], [2.83, 4.42, 15.3], [2.83, 1.32, 15.3], [1.27, 5.73, 16.05], [1.47, 2.87, 16.07], [4.27, 1.45, 16.88], [4.27, 4.29, 16.88], [2.84, 5.73, 17.61], [2.79, 2.87, 17.78], [-0.03, 2.87, 17.73], [5.64, 0.0, 17.85], [1.43, 1.42, 18.5], [1.43, 4.32, 18.5], [4.3, 2.87, 19.4], [4.11, 0.0, 19.36], [0.01, 4.43, 20.09], [0.01, 1.31, 20.08], [2.8, 1.59, 20.15], [2.8, 4.15, 20.15], [1.28, 2.87, 20.78], [1.49, 0.0, 20.79], [5.64, 4.39, 33.16], [4.23, 0.09, 31.1], [5.64, 4.39, 29.01], [4.23, 0.09, 26.95], [5.61, 4.39, 24.87], [4.19, 0.06, 22.54], [2.82, 4.39, 33.16], [1.41, 0.09, 31.1], [2.82, 4.39, 29.01], [1.41, 0.09, 26.93], [2.86, 4.4, 24.88], [1.37, 0.11, 22.95], [5.64, 1.53, 33.16], [4.23, 2.96, 31.1], [5.64, 1.53, 29.01], [4.23, 2.96, 26.95], [5.61, 1.53, 24.87], [4.27, 2.92, 22.59], [2.82, 1.53, 33.16], [1.41, 2.96, 31.1], [2.82, 1.53, 29.01], [1.42, 2.96, 26.93], [2.86, 1.52, 24.87], [1.47, 2.97, 22.95]], "largest_force_eV_per_A": 0.029}, "run_times": ["structure search with the learned potential PET-MAD and D3 (72 atoms): 99 s on 16 vCPUs (AMD EPYC).", "r²SCAN+rVV10 relaxation of a slab in our DFT code, 5 runs (24 to 72 atoms): 30 to 352 s each on 16 vCPUs (AMD EPYC, Intel Xeon).", "r²SCAN+rVV10 single point of a slab in our DFT code, 5 runs (24 to 72 atoms): 14 to 105 s each on 16 vCPUs (AMD EPYC)."]}